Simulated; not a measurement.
{"material": "LaRu2Al2B", "space_group": "P4/mmm (123)", "method": "Plane-wave PAW DFT in our DFT code, on a perfect, fully ordered crystal, which may really be disordered, or stable only at another pressure or temperature. The main method, r²SCAN, relaxed it at 0 K within its space group, and searched its primitive cell for a lower electronic or magnetic state. Its Fermi surface is in r²SCAN, PBEsol, LAK (the meta-GGA of Lebeda, Aschebrock and Kümmel), HSE06 and r²SCAN with spin–orbit coupling, all from that structure and any moments, with no further search. Spin–orbit coupling is left out unless it's named. The interpolated bands were cut into sheets at a row of energies, for a thermal mean at 295 K, and Chambers's formula was summed over the electrons' semiclassical orbits on them, without magnetic breakdown. Except in any section on phonons, the scattering isn't calculated. Every state is assumed to have either the same mean free path λ or the same relaxation time, whose size then cancels from the weak-field Hall coefficient.", "definitions": "The Hall tensor R is that of E = (R B) × J, and is negative for electrons. Its mean is a third of its trace. The Hall density is 1/|eR|, from that mean, and counts the carriers only for a single round pocket. ρλ is the resistivity times an equal path, and its mean is that of the mean conductivity. The Hall mobility is the size of the mean R over the mean resistivity, so in an anisotropic metal it mixes directions. It's left out where the anisotropy is extreme, or puts it above the mobility for every choice of axes. The ballistic conductance is per area of the named plane. x lies along a, y in the plane of a and b, and z at right angles to both.", "tests": "Our tests, as shares of a Hall tensor's largest component (or of 0.5e-10 m³/C, if that is more), for assumed scattering: in the main method, finer meshes and sheets moved about 4,000 metals' tensors at 0 K by a median 0.3%, about one in 100 by over 10%, and the worst by 56%. Our own sum over the triangles stands in for the orbits where the usual sheets failed, where ρλ differs over tenfold between directions, or where the tensors at 0 and 295 K lie very far apart. In PBEsol, VASP with BoltzTraP2 repeated 131 cells of up to 8 atoms within a median 2.5% for equal paths and 5% for equal times, though a tenth were over about 20% off, and the worst 73%. The finer settings moved the mean transverse magnetoresistance at 100 T nm by a median 0.3% of itself and up to 20%, where it's over 0.001%. HSE06's k-mesh is twice as coarse as the others', and neither it nor the phonons' meshes were tested.", "lab_check": "Our Hall coefficients missed their lab check, which was fixed beforehand for equal paths. In 15 nonmagnetic compounds at room temperature, two of them silicides and none an aluminide, the main method's differed from the measured ones by a median 59%, with one sign wrong, and 5 of 14 elements' signs were wrong too. For equal times the compounds' differed by 57%, with no sign wrong. With the phonons' own scattering they differed by 39%, with no sign wrong, in the 14 that gave a value. Most of the measurements are of films or were read off figures, and three doubtful ones were left out. Other studies of three of our worst misses, which we looked for only afterwards, differ from those used by up to tenfold and lie nearer to ours, so these figures may overstate our errors up to twofold.", "doubts": ["Some of these results are doubtful; see the notes after them."], "with_the_phonons'_scattering": "Its phonons weren't calculated, so its stability is unchecked too.", "Hall_coefficient_at_295_K_for_assumed_scattering_1e-10_m3_C": {"r²SCAN": {"equal_mean_free_paths": {"field along a": 8.68, "field along c": 1.61, "mean": 6.32}, "equal_relaxation_times": {"field along a": 8.33, "field along c": 2.15, "mean": 6.27}}, "PBEsol": {"equal_mean_free_paths": {"field along a": 8.52, "field along c": 1.41, "mean": 6.15}, "equal_relaxation_times": {"field along a": 7.87, "field along c": 2.09, "mean": 5.94}}, "LAK": {"equal_mean_free_paths": {"field along a": 8.31, "field along c": 1.65, "mean": 6.09}, "equal_relaxation_times": {"field along a": 8.11, "field along c": 2.24, "mean": 6.16}}, "HSE06": {"equal_mean_free_paths": {"field along a": 8.28, "field along c": 0.647, "mean": 5.73}, "equal_relaxation_times": {"field along a": 7.2, "field along c": 0.467, "mean": 4.96}}, "r²SCAN with spin–orbit coupling": {"equal_mean_free_paths": {"field along a": 8.75, "field along c": 1.61, "mean": 6.37}, "equal_relaxation_times": {"field along a": 8.23, "field along c": 2.71, "mean": 6.39}}}, "its_mean_for_equal_paths": {"sign": "All 5 methods with a value have it positive, though they share that assumption.", "range_across_methods_1e-10_m3_C": 0.64, "as_percent_of_their_mean_size": 10.0}, "from_that_mean": {"r²SCAN": {"sign": "as of holes", "Hall_density_1e22_per_cm3": 0.987, "Hall_density_per_atom": 0.166, "Hall_mobility_for_each_nm_of_path_cm2_V_s": 2.63}, "PBEsol": {"sign": "as of holes", "Hall_density_1e22_per_cm3": 1.02, "Hall_density_per_atom": 0.171, "Hall_mobility_for_each_nm_of_path_cm2_V_s": 2.57}, "LAK": {"sign": "as of holes", "Hall_density_1e22_per_cm3": 1.02, "Hall_density_per_atom": 0.172, "Hall_mobility_for_each_nm_of_path_cm2_V_s": 2.54}, "HSE06": {"sign": "as of holes", "Hall_density_1e22_per_cm3": 1.09, "Hall_density_per_atom": 0.183, "Hall_mobility_for_each_nm_of_path_cm2_V_s": 2.53}, "r²SCAN with spin–orbit coupling": {"sign": "as of holes", "Hall_density_1e22_per_cm3": 0.98, "Hall_density_per_atom": 0.165, "Hall_mobility_for_each_nm_of_path_cm2_V_s": 2.61}}, "by_band_in_r²SCAN_for_equal_paths": {"about": "The bands near the Fermi level, upwards in energy, but for those with next to no part. Two that a screw axis sticks together on a face of the zone count as one.", "bands": [{"percent_of_the_conductivity": 62.4, "part_of_the_mean_Hall_coefficient_1e-10_m3_C": 11.2}, {"percent_of_the_conductivity": 37.6, "part_of_the_mean_Hall_coefficient_1e-10_m3_C": -4.88}]}, "magnetoresistance": {"about": "The rise of the resistivity in a field, in % and to no finer than 0.001, for equal paths. It depends only on the field times the path. A mean is over fields and currents along x, y and z. These values have no lab check.", "transverse_mean": {"r²SCAN": {"100 T nm": 1.6, "1000 T nm": 58.0}, "PBEsol": {"100 T nm": 1.7, "1000 T nm": 61.0}, "LAK": {"100 T nm": 1.5, "1000 T nm": 56.0}, "HSE06": {"100 T nm": 1.4, "1000 T nm": 51.0}, "r²SCAN with spin–orbit coupling": {"100 T nm": 1.5, "1000 T nm": 58.0}}, "longitudinal_mean": {"r²SCAN": {"100 T nm": 0.49, "1000 T nm": 13.0}, "PBEsol": {"100 T nm": 0.51, "1000 T nm": 14.0}, "LAK": {"100 T nm": 0.47, "1000 T nm": 13.0}, "HSE06": {"100 T nm": 0.44, "1000 T nm": 12.0}, "r²SCAN with spin–orbit coupling": {"100 T nm": 0.45, "1000 T nm": 13.0}}, "in_r²SCAN_at_100_T_nm": {"field along x": {"current along x": 0.5, "current along y": 1.9, "current along z": 1.6}, "field along y": {"current along x": 1.9, "current along y": 0.5, "current along z": 1.6}, "field along z": {"current along x": 1.3, "current along y": 1.3, "current along z": 0.45}}}, "Fermi_surface": {"r²SCAN": {"rho_lambda_1e-16_ohm_m2": {"along a": 27.3, "along c": 19.4, "mean": 24.1}, "mean_speed_1e5_m_s": 4.6, "ballistic_conductance_1e15_S_m2": {"(001)": 0.341, "(100)": 0.283, "(110)": 0.272, "(101)": 0.321, "(111)": 0.301}}, "PBEsol": {"rho_lambda_1e-16_ohm_m2": {"along a": 27.7, "along c": 18.9, "mean": 24.0}, "mean_speed_1e5_m_s": 4.4, "ballistic_conductance_1e15_S_m2": {"(001)": 0.35, "(100)": 0.278, "(110)": 0.271, "(101)": 0.321, "(111)": 0.303}}, "LAK": {"rho_lambda_1e-16_ohm_m2": {"along a": 27.2, "along c": 19.5, "mean": 24.0}, "mean_speed_1e5_m_s": 4.67, "ballistic_conductance_1e15_S_m2": {"(001)": 0.339, "(100)": 0.285, "(110)": 0.272, "(101)": 0.323, "(111)": 0.301}}, "HSE06": {"rho_lambda_1e-16_ohm_m2": {"along a": 27.0, "along c": 17.1, "mean": 22.6}, "mean_speed_1e5_m_s": 5.56, "ballistic_conductance_1e15_S_m2": {"(001)": 0.378, "(100)": 0.29, "(110)": 0.281, "(101)": 0.342, "(111)": 0.317}}, "r²SCAN with spin–orbit coupling": {"rho_lambda_1e-16_ohm_m2": {"along a": 27.8, "along c": 19.6, "mean": 24.4}, "mean_speed_1e5_m_s": 4.53, "ballistic_conductance_1e15_S_m2": {"(001)": 0.338, "(100)": 0.278, "(110)": 0.268, "(101)": 0.316, "(111)": 0.297}}}, "at_0_K": {"Hall_coefficient_1e-10_m3_C": {"r²SCAN": {"equal_mean_free_paths": {"field along a": 8.63, "field along c": 1.81, "mean": 6.35}, "equal_relaxation_times": {"field along a": 8.55, "field along c": 2.26, "mean": 6.46}}}, "largest_change_of_a_component_with_finer_meshes_and_sheets_in_r²SCAN": {"equal_mean_free_paths": {"1e-10_m3_C": 0.011, "percent_of_the_largest_component": 0.1}, "equal_relaxation_times": {"1e-10_m3_C": 0.012, "percent_of_the_largest_component": 0.1}}}, "copper_calculated_likewise": {"Hall_coefficient_at_295_K_1e-10_m3_C": {"with_the_phonons'_scattering": {"r²SCAN": -0.399, "PBEsol": -0.389, "RPBE": -0.477}, "equal_mean_free_paths": {"r²SCAN": -0.357, "PBEsol": -0.358, "LAK": -0.35, "HSE06": -0.375}, "equal_relaxation_times": {"r²SCAN": -0.452, "PBEsol": -0.453, "LAK": -0.444, "HSE06": -0.472}}, "transverse_magnetoresistance_at_100_T_nm_percent": {"r²SCAN": 0.027, "PBEsol": 0.027, "LAK": 0.027, "HSE06": 0.028}}, "structure_in_r²SCAN": {"conventional_cell": {"lengths_A": [4.2135, 4.2135, 5.6793], "angles_deg": [90.0, 90.0, 90.0]}, "primitive_vectors_A": [[4.2135, 0.0, 0.0], [0.0, 4.2135, 0.0], [0.0, 0.0, 5.6793]], "fractional_sites": [["La", 0.0, 0.0, 0.0], ["Ru", 0.0, 0.5, 0.5], ["Ru", 0.5, 0.0, 0.5], ["Al", 0.5, 0.5, 0.2494], ["Al", 0.5, 0.5, 0.7506], ["B", 0.0, 0.0, 0.5]]}, "notes_on_the_results": {"doubts": ["In HSE06 the program warned of a possible lower state, with a gap or unpaired spins, though true metals can get that warning too. None was searched for."]}, "run_times": ["r²SCAN relaxation of the crystal, with a search for lower electronic states, in our DFT code (6 atoms): 46 s on 32 vCPUs (AMD EPYC).", "r²SCAN Fermi sheets at 295 K, with their orbits in a magnetic field, in our DFT code (6 atoms): 89 s on 16 vCPUs (Intel Xeon).", "r²SCAN Fermi sheets at 0 K, with their orbits in a magnetic field, in our DFT code, 2 runs (6 atoms): 32 to 35 s each on 16 vCPUs (Intel Xeon).", "PBEsol Fermi sheets at 295 K, with their orbits in a magnetic field, in our DFT code (6 atoms): 49 s on 16 vCPUs (Intel Xeon).", "LAK Fermi sheets at 295 K, with their orbits in a magnetic field, in our DFT code (6 atoms): 40 s on 16 vCPUs (AMD EPYC).", "HSE06 Fermi sheets at 295 K, with their orbits in a magnetic field, in our DFT code (6 atoms): 60 s on 16 vCPUs (Intel Xeon).", "r²SCAN with spin–orbit coupling Fermi sheets at 295 K, with their orbits in a magnetic field, in our DFT code (6 atoms): 96 s on 16 vCPUs (Intel Xeon)."]}